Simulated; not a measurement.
{"case": "N in place of Ge or Si at the interface of Ge on Si(111)", "method": "The results below are calculated by density functional theory, and not measured. Each follows the name of its functional. The learned potential PET-MAD relaxed 170 starting structures. From its lowest, undistorted sites, forms found in other regions and displacements of the best, r²SCAN in our DFT code (PAW, 500 eV, Gaussian smearing of 0.1 eV) relaxed 42 to 0.02 eV/Å on a shifted 3×3 k-mesh, and gave the listed sites' values on 9×9. The cell keeps the clean superlattice's size. HSE06, also in our DFT code, ran on the whole cell at r²SCAN's structures. Its value is its difference from r²SCAN on 2×2, added to r²SCAN's. Band edges are the bulk crystal's in the same functional, placed in the cell by the potential at its atoms. A site has spin only where a moment is given, but HSE06 also allows it on the others that have no wide gap. Nothing has spin–orbit coupling.", "check_against_measurements": "Eight partition energies, of B, P and As between Si or Ge and SiGe and of Be and Zn at junctions on GaAs and InP, were compared with values worked out from measured concentrations, after scaling to the measured alloy where that differed. r²SCAN had the preferred side right in all eight and missed them by 0.05 eV (root mean square), and HSE06 by 0.07 eV, against 0.12 eV for guessing no preference. Arsenic was tested only against Ge, and the values on Si are means over two ordered alloys, of which that with 25% Ge gave P no preference. No measurement tested the segregation energies to the interface itself, the shifts, the offsets, any interstitial, any other dopant or host, or any other sort of junction.", "numerical_checks": "In 13 cases at such junctions, r²SCAN single points in VASP came within 0.02 eV of our DFT code's for one segregation energy each and any shift, and a finer k-mesh moved those by up to 0.02 eV. A longer search found no lower site for that energy. In eight more, with Li, Na, Cu, Br, Tl, Pb, Sc and Cd, r²SCAN in VASP came within 0.03 eV.", "limits": "This is one ordered interface at 0 K, with one dopant atom in each cell. It has no steps, dislocations, vacancies, clusters or second phases, which can dominate a real sample, and nothing tests whether so much of the dopant would dissolve.", "interface": "Calculated figures here are r²SCAN's, unless another method is named. The cell is a coherent (111) superlattice of 28 Å of Si and 30 Å of Ge, in the diamond structure, at r²SCAN's lattice constant of Si (a = 5.444 Å). The Ge is compressed by 4.1% in the plane. The interfaces lie between bilayers. In r²SCAN the clean cell has a gap of only 0.11 eV on a k-mesh through Γ, so a small shift of the bands can move charge between the layers. The atoms and the period were relaxed in r²SCAN from the ideal lattice's sites. No intermixed or stepped interface was tried, and there are no dislocations.", "definitions": "The segregation energy is that of the cell with N on the lowest site found at the interface, less that with it on the lowest found in one side's interior, both in place of Ge or Si. It is negative where the dopant prefers the interface, which reaches from about 4.5 Å under the boundary to 3.3 Å over it. The boundary is the height at which Si, below, meets Ge. The energies in sites count from that lowest site at the interface. Every cell is neutral and has one dopant, so in an interior too the dopants form a sheet. Its carriers can pass to the other side, 1 to 2 nm away, so that reference isn't a bulk crystal's at a set Fermi level. The shift is the rise that the dopant gives to the bands of Ge against those of Si, from the electrostatic potential at each side's deep atoms, followed along its slope to the boundary. Only one of the cell's two interfaces is doped. An offset is the edge of Ge less that of Si. N was also tried as an interstitial, with DFT only where the potential put that near the lowest. Sites that replace different atoms are compared at the chemical potentials that the crystals Si and Ge set.", "warnings": ["There is no value at a lower density, so how far the results are from a lone dopant's is untested.", "Some of these results are doubtful; see the notes after them."], "dopant_density_in_1e14_per_cm2": 1.95, "segregation_energy_eV": {"from the interior of Si": {"r2SCAN": -0.08, "HSE06": null}, "from the interior of Ge": {"r2SCAN": -0.58, "HSE06": null}}, "band_offset_shift_eV": {"r2SCAN": null, "HSE06": null}, "lowest_site_at_the_interface": {"relaxed_in": "r2SCAN", "place": "the second atomic layer of Si", "sort": "in place of Si", "height_over_the_boundary_A": -2.2, "neighbours": "3 Si at 1.82 to 1.85 Å", "replaces_atom": 65, "moved_off_that_site_A": 0.5, "moment_muB": {"r2SCAN": 0.7}}, "partition_energy_eV": {"inside Ge less inside Si": {"r2SCAN": 0.5, "HSE06": null}}, "band_offsets_eV": {"r2SCAN": {"clean": {"valence": 0.84, "conduction": 0.27}}, "HSE06": {"clean": {"valence": 0.95, "conduction": 0.35}}}, "over_all_sorts_of_site_in_r2SCAN": {"lowest_sort": {"at the interface": "as an interstitial", "inside Si": "as an interstitial", "inside Ge": "in place of Ge"}, "segregation_energy_eV": {"from the interior of Si": -0.07, "from the interior of Ge": -0.84}, "band_offset_shift_eV": null}, "sites": [{"relaxed_in": "r2SCAN", "place": "the interior of Si", "sort": "as an interstitial", "height_over_the_boundary_A": -15.2, "neighbours": "3 Si at 1.72 to 1.78 Å", "largest_move_of_another_atom_A": 0.6, "moment_muB": {"r2SCAN": 0.9}, "counts_as_the_interface": false, "energy_eV": {"r2SCAN": -0.19}}, {"relaxed_in": "r2SCAN", "place": "the interior of Si", "sort": "in place of Si", "height_over_the_boundary_A": -14.7, "neighbours": "3 Si at 1.82 to 1.86 Å", "replaces_atom": 33, "moved_off_that_site_A": 0.5, "moment_muB": {"r2SCAN": 0.8}, "counts_as_the_interface": false, "energy_eV": {"r2SCAN": 0.08, "HSE06": null}}, {"relaxed_in": "r2SCAN", "place": "the sixth atomic layer of Si", "sort": "in place of Si", "height_over_the_boundary_A": -8.5, "neighbours": "3 Si at 1.82 to 1.86 Å", "replaces_atom": 49, "moved_off_that_site_A": 0.5, "moment_muB": {"r2SCAN": 0.8}, "counts_as_the_interface": false, "energy_eV": {"r2SCAN": 0.07}}, {"relaxed_in": "r2SCAN", "place": "the third atomic layer of Si", "sort": "in place of Si", "height_over_the_boundary_A": -4.2, "neighbours": "3 Si at 1.81 to 1.86 Å", "replaces_atom": 61, "moved_off_that_site_A": 0.5, "moment_muB": {"r2SCAN": null}, "counts_as_the_interface": true, "energy_eV": {"r2SCAN": null}, "band_offset_shift_eV": {"r2SCAN": null}}, {"relaxed_in": "r2SCAN", "place": "the interface", "sort": "as an interstitial", "height_over_the_boundary_A": -3.7, "neighbours": "3 Si at 1.72 to 1.78 Å", "largest_move_of_another_atom_A": 0.6, "moment_muB": {"r2SCAN": 0.9}, "counts_as_the_interface": true, "energy_eV": {"r2SCAN": -0.19}, "band_offset_shift_eV": {"r2SCAN": null}}, {"relaxed_in": "r2SCAN", "place": "the interface", "sort": "as an interstitial", "height_over_the_boundary_A": -2.7, "neighbours": "3 Si at 1.72 to 1.78 Å", "moment_muB": {"r2SCAN": 0.9}, "counts_as_the_interface": true, "energy_eV": {"r2SCAN": -0.26, "HSE06": null}, "band_offset_shift_eV": {"r2SCAN": null, "HSE06": null}}, {"relaxed_in": "r2SCAN", "place": "the second atomic layer of Si", "sort": "in place of Si", "height_over_the_boundary_A": -2.2, "neighbours": "3 Si at 1.82 to 1.85 Å", "replaces_atom": 65, "moved_off_that_site_A": 0.5, "moment_muB": {"r2SCAN": 0.7}, "counts_as_the_interface": true, "energy_eV": {"r2SCAN": 0.0, "HSE06": null}, "band_offset_shift_eV": {"r2SCAN": null, "HSE06": null}}, {"relaxed_in": "r2SCAN", "place": "the first atomic layer of Si", "sort": "in place of Si", "height_over_the_boundary_A": -1.1, "neighbours": "2 Si at 1.84 Å and 1 Ge at 1.97 Å", "replaces_atom": 69, "moved_off_that_site_A": 0.5, "moment_muB": {"r2SCAN": 0.8}, "counts_as_the_interface": true, "energy_eV": {"r2SCAN": 0.5}, "band_offset_shift_eV": {"r2SCAN": null}}, {"relaxed_in": "r2SCAN", "place": "the first atomic layer of Ge", "sort": "in place of Ge", "height_over_the_boundary_A": 1.1, "neighbours": "1 Si at 1.88 Å and 3 Ge at 2.16 to 2.17 Å", "replaces_atom": 73, "counts_as_the_interface": true, "energy_eV": {"r2SCAN": 0.25}, "band_offset_shift_eV": {"r2SCAN": null}}, {"relaxed_in": "r2SCAN", "place": "the interior of Ge", "sort": "in place of Ge", "height_over_the_boundary_A": 14.5, "neighbours": "4 Ge at 2.06 to 2.14 Å", "replaces_atom": 105, "counts_as_the_interface": false, "energy_eV": {"r2SCAN": 0.58, "HSE06": null}}], "change_in_an_electrons_potential_energy": {"about": "In r²SCAN, with the dopant on that lowest site: the median over the other atoms in slices of 4 Å, against the deep atoms of Si.", "height_over_the_boundary_A": [-27, -22, -17, -14, -10, -6, -2, 2, 6, 10, 14, 18, 22, 26, 29], "eV": [-0.16, -0.11, -0.05, 0.0, 0.06, 0.14, 0.2, 0.02, -0.08, -0.17, -0.21, -0.22, -0.22, -0.21, -0.18]}, "why_null": ["For HSE06's segregation energy from Si, HSE06's segregation energy from Ge, HSE06's partition energy and an energy in sites: a cell lost much of r²SCAN's moment, and so may have ended in a higher state.", "For r²SCAN's shift, HSE06's shift, the shift over all sorts of site and a shift in sites: the doped cell has a partly filled band or bent bands, so that the shift depends on where it's read.", "For an energy in sites and a shift in sites: a run gave no sound result."], "structures": {"about": "Cartesian positions in Å, both relaxed in r²SCAN. The doped one has the lowest site at the interface, and began from PET-MAD's relaxed structure. Atoms count from 1.", "cell": [[7.6995, 0.0, 0.0], [-3.8497, 6.668, 0.0], [0.0, 0.0, 58.1917]], "boundary_z": 27.82, "clean": ["Si 0.001 -0.001 0.702", "Si -1.924 3.333 0.703", "Si 3.851 0.000 0.702", "Si 1.926 3.333 0.702", "Si 0.001 2.222 1.483", "Si -1.924 5.556 1.483", "Si 3.851 2.222 1.483", "Si 1.926 5.556 1.483", "Si 0.001 2.222 3.841", "Si -1.924 5.556 3.841", "Si 3.850 2.222 3.841", "Si 1.925 5.556 3.841", "Si 1.926 1.111 4.627", "Si 0.001 4.445 4.627", "Si 5.775 1.111 4.627", "Si 3.850 4.445 4.627", "Si 1.925 1.111 6.984", "Si 0.000 4.445 6.984", "Si 5.774 1.111 6.983", "Si 3.850 4.445 6.983", "Si 0.000 0.000 7.769", "Si -1.925 3.334 7.769", "Si 3.850 0.000 7.769", "Si 1.925 3.334 7.769", "Si -0.001 0.000 10.125", "Si -1.926 3.334 10.125", "Si 3.849 0.000 10.125", "Si 1.924 3.334 10.125", "Si 0.000 2.223 10.910", "Si -1.925 5.557 10.911", "Si 3.849 2.223 10.911", "Si 1.924 5.557 10.911", "Si -0.001 2.223 13.267", "Si -1.926 5.557 13.267", "Si 3.848 2.223 13.267", "Si 1.924 5.557 13.267", "Si 1.924 1.112 14.052", "Si -0.001 4.446 14.052", "Si 5.774 1.112 14.052", "Si 3.849 4.446 14.052", "Si 1.923 1.112 16.409", "Si -0.002 4.446 16.409", "Si 5.773 1.112 16.409", "Si 3.848 4.446 16.409", "Si -0.001 0.001 17.194", "Si -1.926 3.335 17.194", "Si 3.848 0.001 17.194", "Si 1.923 3.335 17.194", "Si -0.002 0.001 19.551", "Si -1.927 3.335 19.551", "Si 3.848 0.001 19.551", "Si 1.923 3.335 19.551", "Si -0.002 2.224 20.336", "Si -1.927 5.558 20.336", "Si 3.848 2.224 20.336", "Si 1.923 5.558 20.336", "Si -0.003 2.224 22.693", "Si -1.928 5.558 22.693", "Si 3.847 2.224 22.693", "Si 1.922 5.558 22.693", "Si 1.922 1.113 23.478", "Si -0.002 4.447 23.478", "Si 5.772 1.113 23.478", "Si 3.847 4.447 23.478", "Si 1.922 1.113 25.837", "Si -0.003 4.447 25.837", "Si 5.772 1.113 25.837", "Si 3.847 4.447 25.837", "Si -0.003 0.001 26.617", "Si -1.927 3.335 26.617", "Si 3.847 0.002 26.617", "Si 1.922 3.335 26.617", "Ge -0.003 0.001 29.015", "Ge -1.927 3.336 29.015", "Ge 3.847 0.002 29.015", "Ge 1.922 3.335 29.015", "Ge -0.002 2.224 29.899", "Ge -1.927 5.558 29.899", "Ge 3.847 2.224 29.899", "Ge 1.922 5.558 29.899", "Ge -0.003 2.223 32.340", "Ge -1.928 5.557 32.340", "Ge 3.847 2.224 32.340", "Ge 1.922 5.558 32.340", "Ge 1.923 1.112 33.221", "Ge -0.002 4.446 33.221", "Ge 5.772 1.112 33.221", "Ge 3.847 4.446 33.221", "Ge 1.923 1.112 35.664", "Ge -0.002 4.446 35.665", "Ge 5.772 1.112 35.664", "Ge 3.847 4.446 35.664", "Ge -0.002 0.001 36.546", "Ge -1.927 3.335 36.546", "Ge 3.848 0.001 36.546", "Ge 1.923 3.334 36.546", "Ge -0.002 0.001 38.989", "Ge -1.926 3.334 38.990", "Ge 3.848 0.000 38.990", "Ge 1.924 3.334 38.990", "Ge -0.001 2.223 39.871", "Ge -1.926 5.557 39.871", "Ge 3.849 2.223 39.871", "Ge 1.924 5.557 39.871", "Ge -0.001 2.222 42.315", "Ge -1.926 5.557 42.315", "Ge 3.849 2.223 42.315", "Ge 1.924 5.556 42.315", "Ge 1.925 1.111 43.196", "Ge -0.001 4.445 43.196", "Ge 5.774 1.111 43.196", "Ge 3.849 4.445 43.196", "Ge 1.925 1.111 45.640", "Ge 0.000 4.445 45.640", "Ge 5.775 1.111 45.640", "Ge 3.850 4.445 45.640", "Ge 0.000 -0.001 46.521", "Ge -1.925 3.333 46.522", "Ge 3.850 -0.001 46.521", "Ge 1.925 3.334 46.522", "Ge 0.001 -0.001 48.965", "Ge -1.924 3.333 48.965", "Ge 3.850 -0.001 48.965", "Ge 1.925 3.333 48.965", "Ge 0.001 2.222 49.847", "Ge -1.924 5.556 49.847", "Ge 3.851 2.221 49.847", "Ge 1.926 5.556 49.847", "Ge 0.001 2.222 52.290", "Ge -1.924 5.556 52.290", "Ge 3.850 2.222 52.290", "Ge 1.926 5.556 52.290", "Ge 1.926 1.110 53.171", "Ge 0.001 4.444 53.171", "Ge 5.776 1.111 53.171", "Ge 3.851 4.444 53.171", "Ge 1.926 1.111 55.612", "Ge 0.001 4.445 55.612", "Ge 5.775 1.111 55.612", "Ge 3.851 4.445 55.612", "Ge 0.001 -0.001 56.497", "Ge -1.924 3.333 56.497", "Ge 3.851 -0.001 56.497", "Ge 1.926 3.333 56.497"], "doped": ["Si 0.004 -0.022 0.691", "Si -1.921 3.312 0.692", "Si 3.854 -0.022 0.691", "Si 1.929 3.312 0.691", "Si 0.005 2.198 1.477", "Si -1.921 5.533 1.477", "Si 3.854 2.198 1.477", "Si 1.929 5.533 1.476", "Si 0.004 2.186 3.841", "Si -1.921 5.521 3.841", "Si 3.853 2.186 3.842", "Si 1.929 5.521 3.840", "Si 1.929 1.073 4.634", "Si 0.004 4.408 4.631", "Si 5.779 1.073 4.631", "Si 3.854 4.408 4.631", "Si 1.928 1.061 6.997", "Si 0.004 4.396 6.993", "Si 5.778 1.061 6.994", "Si 3.853 4.396 6.993", "Si 0.002 -0.052 7.787", "Si -1.921 3.283 7.781", "Si 3.854 -0.052 7.787", "Si 1.928 3.284 7.784", "Si 0.001 -0.064 10.150", "Si -1.922 3.272 10.142", "Si 3.854 -0.064 10.150", "Si 1.927 3.272 10.146", "Si 0.002 2.159 10.933", "Si -1.922 5.491 10.936", "Si 3.853 2.159 10.933", "Si 1.928 5.490 10.947", "Si 0.000 2.148 13.294", "Si -1.923 5.479 13.297", "Si 3.853 2.148 13.294", "Si 1.927 5.477 13.314", "Si 1.927 1.035 14.077", "Si -0.004 4.364 14.099", "Si 5.776 1.037 14.087", "Si 3.858 4.364 14.099", "Si 1.926 1.026 16.434", "Si -0.009 4.351 16.465", "Si 5.775 1.026 16.447", "Si 3.861 4.351 16.465", "Si 0.004 -0.085 17.225", "Si -1.923 3.229 17.290", "Si 3.848 -0.086 17.225", "Si 1.926 3.242 17.233", "Si 0.006 -0.095 19.580", "Si -1.924 3.205 19.674", "Si 3.844 -0.095 19.579", "Si 1.925 3.235 19.589", "Si 0.043 2.101 20.432", "Si -1.925 5.463 20.367", "Si 3.808 2.101 20.432", "Si 1.925 5.465 20.350", "Si 0.071 2.084 22.812", "Si -1.926 5.455 22.715", "Si 3.778 2.083 22.812", "Si 1.924 5.479 22.697", "Si 1.925 0.904 23.780", "Si 0.008 4.345 23.459", "Si 5.775 1.045 23.464", "Si 3.840 4.343 23.459", "N 1.924 0.647 25.582", "Si -0.051 4.501 25.789", "Si 5.775 1.058 25.792", "Si 3.899 4.498 25.789", "Si 0.324 0.106 26.335", "Si -1.924 3.298 26.533", "Si 3.526 0.106 26.333", "Si 1.924 3.652 26.633", "Ge 0.116 0.146 28.767", "Ge -1.925 3.395 28.923", "Ge 3.733 0.140 28.765", "Ge 1.928 3.503 28.968", "Ge 0.022 2.323 29.796", "Ge -1.928 5.629 29.802", "Ge 3.827 2.316 29.794", "Ge 1.924 5.803 29.617", "Ge 0.012 2.327 32.236", "Ge -1.926 5.648 32.235", "Ge 3.840 2.324 32.235", "Ge 1.924 5.738 32.127", "Ge 1.923 1.204 33.128", "Ge 0.035 4.574 33.075", "Ge 5.774 1.243 33.132", "Ge 3.808 4.571 33.072", "Ge 1.925 1.200 35.570", "Ge 0.017 4.548 35.532", "Ge 5.776 1.216 35.572", "Ge 3.832 4.547 35.529", "Ge -0.006 0.091 36.453", "Ge -1.927 3.453 36.423", "Ge 3.852 0.093 36.453", "Ge 1.922 3.428 36.449", "Ge -0.001 0.078 38.900", "Ge -1.925 3.426 38.879", "Ge 3.853 0.079 38.900", "Ge 1.925 3.414 38.896", "Ge -0.007 2.306 39.779", "Ge -1.926 5.639 39.792", "Ge 3.854 2.306 39.780", "Ge 1.924 5.634 39.793", "Ge -0.002 2.288 42.230", "Ge -1.924 5.621 42.240", "Ge 3.853 2.288 42.231", "Ge 1.926 5.619 42.240", "Ge 1.925 1.178 43.122", "Ge -0.001 4.507 43.128", "Ge 5.774 1.175 43.126", "Ge 3.850 4.507 43.128", "Ge 1.926 1.160 45.573", "Ge 0.002 4.491 45.577", "Ge 5.776 1.158 45.576", "Ge 3.852 4.491 45.577", "Ge 0.002 0.046 46.464", "Ge -1.924 3.379 46.467", "Ge 3.850 0.046 46.464", "Ge 1.926 3.379 46.467", "Ge 0.003 0.029 48.914", "Ge -1.922 3.362 48.916", "Ge 3.852 0.029 48.914", "Ge 1.928 3.363 48.916", "Ge 0.002 2.249 49.805", "Ge -1.923 5.584 49.804", "Ge 3.852 2.249 49.805", "Ge 1.927 5.584 49.803", "Ge 0.003 2.233 52.254", "Ge -1.922 5.568 52.254", "Ge 3.853 2.233 52.254", "Ge 1.928 5.568 52.253", "Ge 1.928 1.120 53.142", "Ge 0.003 4.455 53.141", "Ge 5.778 1.121 53.142", "Ge 3.853 4.455 53.141", "Ge 1.929 1.105 55.589", "Ge 0.004 4.439 55.589", "Ge 5.778 1.105 55.589", "Ge 3.853 4.439 55.589", "Ge 0.004 -0.008 56.479", "Ge -1.921 3.326 56.480", "Ge 3.854 -0.008 56.479", "Ge 1.929 3.326 56.479"]}, "notes_on_the_results": {"warnings": ["At the interface r²SCAN puts N 0.26 eV lower as an interstitial, so the main values aren't those of its lowest site.", "Inside Si, r²SCAN puts N 0.27 eV lower as an interstitial, so the main value from there isn't counted from its lowest site."]}, "run_times": ["r²SCAN relaxation in our DFT code, 54 runs (144 to 145 atoms): 101 to 1,016 s each on 16 vCPUs (AMD EPYC, Intel Xeon).", "search of the dopant's sites with the learned potential PET-MAD (144 atoms): 448 s on 16 vCPUs (AMD EPYC).", "r²SCAN single point in our DFT code, 23 runs (2 to 145 atoms): 4 to 439 s each on 16 vCPUs (AMD EPYC, Intel Xeon).", "r²SCAN single point in our DFT code, 7 runs (144 to 145 atoms): 550 to 1,109 s each on 60 vCPUs (AMD EPYC, Intel Xeon).", "r²SCAN single point in our DFT code, 3 runs (144 atoms): 234 to 328 s each on 32 vCPUs (AMD EPYC).", "run in our DFT code that needed a larger machine (144 atoms): 809 s on 60 vCPUs (Intel Xeon).", "HSE06 single point in our DFT code, 4 runs (2 to 144 atoms): 5 to 142 s each on 16 vCPUs (AMD EPYC).", "HSE06 single point in our DFT code, 8 runs (144 to 145 atoms): 176 to 411 s each on 32 vCPUs (AMD EPYC).", "r²SCAN band edges of a bulk crystal in our DFT code, 4 runs (2 atoms): 3 to 5 s each on 16 vCPUs (AMD EPYC).", "HSE06 single point in our DFT code (144 atoms): 297 s on 60 vCPUs (Intel Xeon).", "HSE06 band edges of a bulk crystal in our DFT code, 2 runs (2 atoms): 6 to 8 s each on 16 vCPUs (AMD EPYC)."]}